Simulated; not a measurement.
{"fragment": "CH3CHCHC", "formula": "C4H5", "face": "Al₃Ti(110)", "about": "Part of a network of reactions for the thermal atomic layer deposition of Al3Ti on itself. The slab was cut from the crystal at rev-vdW-DF2's lattice (a = 3.833, c = 8.610 Å), and is 8.1 Å thick, with its lowest 57% of atoms held and Al outermost. In rev-vdW-DF2 it had the lowest surface energy of 23 endings of 9 low-index faces that aren't polar, each in its smallest cell, at chemical potentials midway between those of the film's equilibria with its two neighbouring solids. In rev-vdW-DF2's tests of this slab with Cl, CO and an adatom, a finer k-mesh than the energies' moved an energy of adsorption by up to 0.03 eV (1.9%), a wider cell (where the site was the same) by 0.007 eV (0.5%), and more held layers by 0.07 eV (4.5%), where the percentages are of those energies' mean size.", "method": "Plane-wave PAW DFT. rev-vdW-DF2 made the structures and vibrations, from starts that learned potentials proposed, and r²SCAN+rVV10, optB88-vdW and RPBE are single points on those structures. optB88-vdW is close kin to rev-vdW-DF2, so their agreement shows little, and RPBE has no dispersion, so it binds large fragments too weakly. A star marks what is adsorbed. Each fragment is alone in its cell on a clean face, where a film that grows is crowded and rough. Energies are electronic, with no zero-point energy unless they say so. The slab is Al66Ti18, with its lowest 48 atoms held, in a cell of 1.40 nm² by 25 Å, with a dipole correction. Its k-mesh is 2×2 shifted for structures and 3×3 shifted for energies, which are extrapolated from a Gaussian smearing of 0.2 eV. Each energy had a search for lower electronic states. rev-vdW-DF2's also tested for a magnet, and the other methods have spin only where it found one. Free molecules and solids were relaxed in rev-vdW-DF2 too, in cells and meshes of their own, and each method has one cutoff for them and the slab. Atoms count as bonded within 1.22 times the sum of their covalent radii plus 0.1 Å, and hollows of different stacking aren't told apart. Wavenumbers are with the slab held still, so by the reduced mass the stretch of a bond to one of its atoms is too low, by up to about half where that atom is much the lighter.", "search": "The learned potential PET-MAD relaxed 112 starts, which were made by docking it at random sites. It then tried 64 changes to the lowest. Another learned potential relaxed 144 more starts. DFT relaxed 3 of the proposed structures.", "known_errors": ["Against 9 binding energies of H, O and small molecules on Ru, Rh and Ir, derived from measurements, the mean absolute error was 0.33 eV (29% of the mean size) in rev-vdW-DF2, 0.49 (43%) in r²SCAN+rVV10, 0.33 (29%) in optB88-vdW and 0.29 (25%) in RPBE. In rev-vdW-DF2, all of them were too strong. RPBE's error is mostly that of NH₃ and two alkanes, which it binds too weakly or not at all. In rev-vdW-DF2, 7 differences between them of over 0.2 eV (0.61 on average) were 25% off, and 100% had the right sign. So rev-vdW-DF2 missed our pass mark (0.2 eV and 25%, with differences under 50% off and 85% right in sign). Trends between faces are barely tested. No measured case had a halogen, a precursor or a large ligand, or was on Mo or a compound.", "A random 75 early fragments were searched again, about three times as hard and from another seed. In rev-vdW-DF2 that found a state over 0.1 eV lower (3% of a mean formation energy) in 6 of them, by at most 0.8 eV. The larger ones among them had had about 50 to 65 starts on PET-MAD, where later ones have 112."], "first_starts_that_became_something_else_on_PET-MAD": {"cyclo[CCH(CH3)CH]*": 1}, "formation_energy_eV": {"reaction": "4 CH4(g) → CH3CHCHC* + 5.5 H2(g)", "rev-vdW-DF2": 3.85, "r²SCAN+rVV10": 4.41, "optB88-vdW": 3.75, "RPBE": 5.11, "range": "1.36 eV, 32% of their mean size (0.66 eV without RPBE)", "signs": "agree"}, "in_rev-vdW-DF2": {"bonded": "C to 2 Al and 1 Ti; C to 1 Ti; C to 1 Al", "bonds_to_the_slab_Å": {"C1–Al(s)": [1.97, 1.99], "C1–Ti(s)": [2.19], "C2–Ti(s)": [2.63], "C4–Al(s)": [2.13]}, "own_bonds_Å": {"C1–C2": 1.4, "C2–H3": 1.11, "C2–C4": 1.47, "C4–H5": 1.1, "C4–C6": 1.52, "C6–H7": 1.1, "C6–H8": 1.1, "C6–H9": 1.1}, "bader_charge_e": -2.21, "bader_charges_e": {"C1": -1.62, "C2": -0.13, "H3": -0.0, "C4": -0.48, "H5": 0.0, "C6": 0.03, "H7": -0.01, "H8": -0.0, "H9": -0.0}, "work_function_eV": {"clean": 4.3, "with_it": 4.12}, "d_band_centre_of_the_bonded_atoms_when_clean_eV": 1.23, "largest_move_of_a_slab_atom_Å": 0.2, "wavenumbers_cm-1": "65 141 203 224 241 271 363 443 483 602 769 847 896 1009 1042 1101 1220 1250 1355 1374 1430 1441 2888 2903 2935 2956 2999", "poses_and_their_eV_above_it_on_the_structures_mesh": [["C to 2 Al and 1 Ti; C to 1 Ti; C to 1 Al", 0.0], ["C to 2 Al and 1 Ti; C to 1 Ti; C to 1 Al", 0.08], ["C to 2 Al and 1 Ti", 0.36]], "structure_Å": "C1 0.00 0.00 0.74; C2 0.04 -1.21 1.44; H3 1.01 -1.56 1.83; C4 -1.11 -2.02 1.87; H5 -2.04 -1.43 1.91; C6 -0.88 -2.88 3.11; H7 0.00 -3.53 2.99; H8 -1.75 -3.52 3.32; H9 -0.71 -2.25 4.00; Ti(s) 0.04 -1.05 -1.19; Al(s) 1.47 1.18 0.11; Al(s) -1.47 1.15 0.10; Al(s) -1.39 -3.24 0.15"}, "run_times": ["a search for a fragment's poses with the learned potential PET-MAD (93 atoms): 505 s on 16 vCPUs (AMD EPYC).", "relaxations with a learned potential, and not DFT (93 atoms): 25 s on one shared H100.", "rev-vdW-DF2 relaxation of a slab, 4 runs (84 to 93 atoms): 22 to 252 s each on 16 vCPUs (AMD EPYC, Intel Xeon).", "rev-vdW-DF2 single point on a slab, with a search for lower electronic states, 3 runs (84 to 93 atoms): 16 to 242 s each on 16 vCPUs (AMD EPYC).", "r²SCAN+rVV10 single point on a slab, with a search for lower electronic states, 2 runs (84 to 93 atoms): 87 to 558 s each on 16 vCPUs (AMD EPYC, Intel Xeon).", "optB88-vdW single point on a slab, with a search for lower electronic states, 2 runs (84 to 93 atoms): 23 to 132 s each on 16 vCPUs (AMD EPYC, Intel Xeon).", "RPBE single point on a slab, with a search for lower electronic states, 2 runs (84 to 93 atoms): 21 to 64 s each on 16 vCPUs (AMD EPYC, Intel Xeon).", "rev-vdW-DF2 force constants of an adsorbate by finite differences in the DFT code, 2 runs (93 atoms): 873 to 2,837 s each on 16 vCPUs (Intel Xeon)."]}